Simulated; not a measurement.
{"formula": "CdSO4", "space_group": "Pmn2_1", "property": "relaxed structure and ground state", "method": {"name": "r²SCAN0", "program": "dft", "in_general": "The crystal is relaxed with density functional theory in a plane-wave PAW code, using r²SCAN0, a hybrid of r²SCAN with a quarter of exact exchange, with spin. DFT starts from a learned potential's guess (PET-MAD or PET-OMat) where that lies near the starting structure, and from the starting structure too where the guess goes far. A few collinear magnetic orders are tried wherever a moment survives, and the relaxation keeps the starting symmetry unless such an order lowers it. All this is at 0 K, for perfectly ordered crystals, without zero-point energy, spin–orbit coupling, a Hubbard U or long-range dispersion forces. Here r²SCAN relaxes each crystal first and searches its magnetic orders. r²SCAN0 then relaxes it again on a coarser k-mesh, and its energy is corrected to the usual mesh by the change that r²SCAN shows between the two. In HSE06, where we tested it, that leaves an error of about 2 meV per atom in an insulator, and up to 20 in a metal. Where both functionals give a crystal no moments and a gap of over 0.15 eV, and r²SCAN shows that the coarser mesh displaces its structure, that is corrected in the same way.", "caveats": ["This is the usual orthorhombic CdSO₄. We have no sound structure of the trigonal form that has also been reported."]}, "values": {"volume_Å3_per_atom": 12.08, "density_g_per_cm3": 4.77, "formation_energy_eV_per_atom": -1.582, "band_gap_eV": 6.61, "least_direct_gap_eV": 6.91, "magnetic_order": "none"}, "structure": {"cell": {"a": 6.533, "b": 4.699, "c": 4.724}, "sites": [["Cd", "2a", 0, 0.1342, 0], ["S", "2a", 0, 0.6651, 0.4762], ["O", "2a", 0, 0.3614, 0.4138], ["O", "2a", 0, 0.6993, 0.784], ["O", "4b", 0.1794, 0.8053, 0.3485]], "relaxed_in": "r²SCAN0", "starting_structure": "a measured one from the Crystallography Open Database", "before_relaxation": {"space_group": "Pmn2_1", "cell": {"a": 6.558, "b": 4.698, "c": 4.719}, "sites": [["Cd", "2a", 0, 0.1416, 0], ["S", "2a", 0, 0.6657, 0.4806], ["O", "2a", 0, 0.36, 0.4203], ["O", "2a", 0, 0.7009, 0.7921], ["O", "4b", 0.1798, 0.8052, 0.3513]]}}, "measured": ["Measured at an unlisted temperature: a = 6.558 Å, b = 4.698 Å and c = 4.719 Å (Zeitschrift für Kristallographie 153, 121, 1980; COD 8103529). The relaxed volume is 0.2% smaller. In the measured cell, the relaxed fractional coordinates put every atom within 0.04 Å of its measured place."], "notes_on_the_results": {"notes": ["Relaxed CdSO₄: space group Pmn2_1, 12 atoms in the primitive cell, 12.08 Å³ per atom, 4.77 g/cm³", "Neighbours: Cd has 8 O at 2.23 to 2.97 Å. S has 4 O (2 at 1.46 and 2 at 1.47 Å). O1 has 1 S at 1.46 Å and 2 Cd at 2.23 and 2.97 Å. O2 has 1 S at 1.46 Å and 2 Cd at 2.28 and 2.84 Å. O3 has 1 S at 1.47 Å and 2 Cd at 2.23 and 2.54 Å. The shortest Cd–S distance is 3.15 Å.", "Formation energy: −1.582 eV per atom, from hcp Cd (space group P6_3/mmc), orthorhombic S₈ (space group Fddd) and O₂ molecules.", "Magnetism: no moments.", "r²SCAN had relaxed the crystal to 12.24 Å³ per atom.", "Band gap (r²SCAN0): 6.61 eV, indirect, from the zone-boundary point k = (0, 0.5, 0) to Γ. The least direct gap is 6.91 eV, at Γ. On this structure r²SCAN's gap is 4.16 eV, and its least direct gap is 4.45 eV. Here k is in the reciprocal axes of the conventional cell."]}, "run_times": {"this_calculation": ["r²SCAN single point, 4 runs (12 atoms): from 4 s (24 k-points) to 13 s (240 k-points) on 4 vCPUs (AMD EPYC), summing to 41 s.", "r²SCAN relaxation (12 atoms, 72 k-points, 6 steps): 14 s on 4 vCPUs (AMD EPYC).", "r²SCAN0 relaxation (12 atoms, 24 k-points, 8 steps): 27 s on 16 vCPUs (Intel Xeon).", "r²SCAN single point with band energies, 2 runs (12 atoms, 72 k-points): 8 s (bands at 29 k-points) and 13 s (bands at 103 k-points) on 4 vCPUs (AMD EPYC).", "r²SCAN0 single point with band energies (12 atoms, 32 k-points, bands at 1 k-point): 14 s on 16 vCPUs (AMD EPYC).", "Together these used 16 vCPU-minutes."]}}